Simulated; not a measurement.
{"formula": "Bi4SeS2", "space_group": "R-3m", "property": "relaxed structure and formation energy", "method": {"name": "r²SCAN+rVV10", "program": "dft", "known_error": "On layered crystals in our tests, it missed measured formation enthalpies by 0.08 eV per atom and volumes by 1.9% on average. Its competing phases and elements may have used any of our builds. Put on one zero, their energies agreed within 0.13 meV per atom in nine of ten, but about one magnetic run in fifty ended in another state."}, "notes": ["A learned potential took the relaxation's first steps, and DFT finished it. No distortion of lower symmetry was looked for, except any that an order of spins or orbitals brings, so the crystal may be unstable against one.", "The hull is built from a list of measured and predicted phases of these elements, in the same method. Most of those were relaxed by a learned potential and then loosely by DFT, which in a few left the potential's cell as it was.", "Without spin–orbit coupling, which lowers free atoms of Tl, Pb, Bi and Po, the cohesive energy is too high.", "The states at the Fermi level are averaged over about 0.1 eV.", "A label such as Bi1 counts that element's sites, in the structure's order.", "The formation energy is relative to rhombohedral Bi, trigonal Se and orthorhombic S₈.", "Our list of phases has no other structure of this formula, so none was compared."], "values": {"formation_energy_eV_per_atom": -0.279, "energy_above_hull_meV_per_atom": 42, "cohesive_energy_eV_per_atom": 3.0, "band_gap_eV": 0.0, "states_at_fermi_level_per_eV_per_atom": 0.11, "unenhanced_sommerfeld_coefficient_mJ_per_K2_per_mol_of_atoms": 0.26, "density_g_per_cm3": 7.97, "volume_Å3_per_atom": 29.13, "magnetic_order": "none", "formation_energy_with_spin_orbit_eV_per_atom": -0.225, "band_gap_with_spin_orbit_eV": 0.0, "states_at_fermi_level_with_spin_orbit_per_eV_per_atom": 0.1, "dimensions_of_bonding": 2, "is_polar": false, "nearest_neighbours_Å": {"Bi–S": 2.78, "Bi–Bi": 3.0, "Bi–Se": 3.07}, "neighbours": {"Bi1": "3 Bi at 3.00 Å [trigonal pyramid]", "Bi2": "3 S at 2.78 Å and 3 Se at 3.07 Å [BiS₃Se₃ octahedron, angles 86 to 98°]", "Se": "6 Bi at 3.07 Å", "S": "3 Bi at 2.78 Å"}, "lowest_mixture_of_other_formulas": [{"formula": "Bi2S3", "space_group": "Pnma", "share_of_atoms": 0.357, "formation_energy_eV_per_atom": -0.454, "structure_is_from": "the Materials Project"}, {"formula": "Bi2Se2S", "space_group": "R-3m", "share_of_atoms": 0.357, "formation_energy_eV_per_atom": -0.445, "structure_is_by_analogy": true}, {"formula": "Bi", "share_of_atoms": 0.286}], "energy_above_that_mixture_meV_per_atom": 42}, "structure": {"cell": {"a": 4.207, "c": 39.907}, "sites": [["Bi", "6c", 0, 0, 0.1447], ["Bi", "6c", 0, 0, 0.2862], ["Se", "3a", 0, 0, 0], ["S", "6c", 0, 0, 0.4143]], "relaxed_in": "r²SCAN+rVV10", "before_relaxation": {"source": "a calculated one, made by putting other elements into a structure from the Materials Project or the Crystallography Open Database and relaxing it with the learned potential PET-OMat", "space_group": "R-3m", "cell": {"a": 4.248, "c": 41.1}, "sites": [["Bi", "6c", 0, 0, 0.1449], ["Bi", "6c", 0, 0, 0.2871], ["Se", "3a", 0, 0, 0], ["S", "6c", 0, 0, 0.4125]]}}, "notes_on_the_results": {"notes": ["The values with spin–orbit coupling rest on a further run, with no atom moved. All the others leave it out. In our tests on four compounds of Pb, formation energies lay 0.12 eV per atom below measured enthalpies on average without the coupling, and 0.03 below with it. The coupling's change in the states at the Fermi level is only rough, above all near a band's edge, since its tetrahedra aren't corrected for the bands' curvature. The states vary steeply with energy near the Fermi level, so their average can be far from the density at that level itself.", "Through its 3 Se and 3 S, Bi2 shares edges with 9 Bi, and corners with 3 Bi (Bi–Se–Bi 180°).", "The strongest bonds, judged by their lengths, form layers, and the shortest contact between those is Bi–S at 3.52 Å.", "No moments survive from a start with parallel spins.", "It has no gap, as the valence and conduction bands overlap, by at least 0.22 eV.", "With spin–orbit coupling it has no gap, as the valence and conduction bands overlap by at least 0.59 eV. Without it there is none, as they overlap by at least 0.22 eV. The two overlaps come from different k-points, so a change in them needn't all be the coupling's."]}, "run_times": {"relaxation_and_ground_state": ["The learned potential PET-MAD, first guess at the structure, which DFT may not use (7 atoms): 11 s on 4 vCPUs (Intel Xeon).", "r²SCAN+rVV10 single point, 3 runs (7 atoms): from 7 s (49 k-points, spin-polarised) to 15 s (169 k-points, spin-polarised, light settings) on 4 vCPUs (Intel Xeon), summing to 29 s.", "r²SCAN+rVV10 relaxation, 2 runs (7 atoms, 196 k-points): 8 s (2 steps) and 20 s (8 steps) on 4 vCPUs (Intel Xeon 6975P-C).", "r²SCAN+rVV10 relaxation (7 atoms, 432 k-points, 7 steps): 13 s on 16 vCPUs (AMD EPYC).", "r²SCAN+rVV10 single point with band energies, 2 runs (7 atoms, 256 k-points): 4 s (bands at 111 k-points) and 11 s (bands at 440 k-points) on 16 vCPUs (AMD EPYC).", "r²SCAN+rVV10 single point with band energies, 2 runs (7 atoms, 256 k-points): 11 s (bands at 30 k-points) and 14 s (bands at 37 k-points) on 4 vCPUs (Intel Xeon).", "r²SCAN+rVV10 single point with density of states (7 atoms, 98 k-points, 784-point k-mesh for the density of states): 14 s on 4 vCPUs (Intel Xeon Platinum 8175M).", "r²SCAN+rVV10+SOC single point with density of states (7 atoms, 98 k-points, 784-point k-mesh for the density of states): 29 s on 4 vCPUs (AMD EPYC 9R45).", "r²SCAN+rVV10+SOC single point with band energies (7 atoms, 98 k-points, bands at 10 k-points): 17 s on 4 vCPUs (AMD EPYC).", "Together these used 18 vCPU-minutes."]}}